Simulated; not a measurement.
{"formula": "SnSbBS4", "space_group": "P2_1", "property": "electronic permittivity and Born charges", "method": {"name": "HSE06 perturbation theory, with the ions held, on the structure from r²SCAN+rVV10", "program": "dft", "known_error": "In our tests of HSE06 on 19 crystals without moments, the electronic permittivity was typically 2% from the measured one, and at worst 35% too low."}, "notes": ["The indices and the reflectance, at normal incidence, hold well below the gap and above the vibrations, and the polarisability is by Clausius and Mossotti's relation. A single permittivity is a mean over directions, and the single index and the reflectance follow from the mean electronic permittivity. The principal indices are listed lowest first, and the birefringence is their spread.", "Tensors have x along a and y in the plane of a and b, and a Born tensor is that of the atom at its site's listed position, with a row for each direction of the field. An element's sites are numbered in the structure's order.", "The structure's stability wasn't tested in HSE06.", "The values leave out spin–orbit coupling.", "The remaining notes are on the crystal's structure and ground state.", "The gap in r²SCAN+rVV10 is typically 20 to 30% too narrow, by our tests."], "caution": "Some of these results are doubtful; see the notes after them.", "structure": {"cell": {"a": 5.976, "b": 6.22, "c": 9.264, "beta": 108.03}, "sites": [["Sn", "2a", 0.2311, 0, 0.4376], ["Sb", "2a", 0.1975, 0.9277, 0.8389], ["B", "2a", 0.3386, 0.4254, 0.8007], ["S", "2a", 0.0586, 0.4209, 0.8367], ["S", "2a", 0.0884, 0.411, 0.4205], ["S", "2a", 0.4872, 0.1786, 0.7814], ["S", "2a", 0.4945, 0.6712, 0.7931]], "relaxed_in": "r²SCAN+rVV10", "starting_structure": "a guess, made by putting other elements into another crystal's structure, and relaxing or resizing it with learned potentials"}, "values": {"electronic_permittivity": 6.87, "refractive_index": 2.62, "principal_refractive_indices": [2.41, 2.496, 2.929], "birefringence": 0.519, "reflectance_below_the_gap": 0.2, "electronic_polarisability_Å3_per_formula_unit": 25.9, "electronic_permittivity_tensor": [[6.18, 0, 0.13], [0, 8.58, 0], [0.13, 0, 5.85]], "born_charges_e": [{"site": "Sn", "mean": 2.91, "tensor": [[2.97, -0.22, 0.01], [0.6, 3.02, 0.01], [-0.31, -0.06, 2.74]]}, {"site": "Sb", "mean": 3.34, "tensor": [[2.05, -0.26, 0.64], [-0.1, 5.02, 0.28], [0.48, 0.02, 2.97]]}, {"site": "B", "mean": 1.39, "tensor": [[1.6, 0.31, -0.03], [-0.19, 2.86, 0.21], [0.3, 0.31, -0.28]]}, {"site": "S1", "mean": -2.03, "tensor": [[-1.94, 0.15, -0.58], [0.42, -2.81, 0.33], [-0.61, 0.16, -1.35]]}, {"site": "S2", "mean": -2.2, "tensor": [[-1.92, 0.88, -0.29], [1.14, -2.49, -0.05], [0.19, 0.02, -2.18]]}, {"site": "S3", "mean": -1.67, "tensor": [[-1.14, -0.13, 0.01], [-0.44, -2.8, -0.02], [0, -0.18, -1.06]]}, {"site": "S4", "mean": -1.75, "tensor": [[-1.62, 0.11, 0.25], [0.64, -2.8, -0.27], [-0.05, -0.16, -0.84]]}]}, "ground_state": {"method": "r²SCAN+rVV10", "program": "dft", "energy_above_hull_meV_per_atom": 0, "magnetic_order": "none"}, "notes_on_the_results": {"notes": ["Those differ slightly, which adds to the error of any difference between the runs, and can by itself fail a check.", "The field's first k-mesh was too coarse, so HSE06's response is from a finer one."]}, "run_times": {"this_property": ["HSE06 single point (14 atoms, 12 k-points): 15 s on 16 vCPUs (AMD EPYC).", "HSE06 DFPT permittivity and Born charges with their ground state (14 atoms, 12 k-points): 9.1 min on 16 vCPUs (AMD EPYC).", "r²SCAN DFPT permittivity and Born charges with their ground state (14 atoms, 12 k-points): 42 s on 16 vCPUs (AMD EPYC).", "r²SCAN DFPT permittivity and Born charges with their ground state (14 atoms, 60 k-points, further k-points of its own for the field's response): 22 s on 16 vCPUs (AMD EPYC).", "HSE06 DFPT permittivity and Born charges with their ground state (14 atoms, 60 k-points, further k-points of its own for the field's response): 1.9 min on 32 vCPUs (AMD EPYC).", "Together these used 3.8 vCPU-hours."]}}